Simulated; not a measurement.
{"formula": "Sr2YCu3O6", "space_group": "P4/mmm", "property": "electric field gradients and quadrupole couplings", "method": {"name": "r²SCAN+U (U = 3 eV on Cu)", "program": "dft", "known_error": "In our tests on 74 crystals, none a known magnet or with a U, 83 quadrupole couplings lay typically 10% from the measured ones, but small ones can be far off, and in four salts with nearly degenerate d orbitals Fe's Mössbauer splittings were mostly 1.6 to 3 times too large."}, "notes": ["The gradients are for atoms at rest. Vzz is the tensor's principal value of largest size. A coupling is the size of eQVzz/h, for the isotope's tabulated quadrupole moment Q (Stone, IAEA, INDC(NDS)-0833, 2021). A site's number counts its element's sites in the structure's order.", "The gradients are those of the magnetic state, whose order, uneven filling of the orbitals or slight distortion can give a site a gradient or an asymmetry that the structure's symmetry forbids. Where it makes a site's atoms differ, the largest is given. An NQR line leaves out the hyperfine field of that order, which would split it.", "The remaining notes are on the crystal's structure and ground state.", "In our tests on ten oxides and oxychlorides of divalent Cu, the gap in r²SCAN with a U missed measured ones by 0.4 eV on average, and was from 1.0 too narrow to 0.4 too wide.", "r²SCAN+U can choose the wrong magnetic order, or give one to a crystal that really has none."], "caution": "The crystal's structure or ground state is in some doubt; see the notes after the results.", "structure": {"cell": {"a": 3.792, "c": 11.526}, "sites": [["Sr", "2g", 0, 0, 0.3007], ["Y", "1a", 0, 0, 0], ["Cu", "1d", 0.5, 0.5, 0.5], ["Cu", "2h", 0.5, 0.5, 0.1453], ["O", "2h", 0.5, 0.5, 0.3431], ["O", "4i", 0, 0.5, 0.1258]], "relaxed_in": "r²SCAN+U (U = 3 eV on Cu)", "starting_structure": "a calculated one from the Alexandria database"}, "values": {"sites": {"Sr": {"Vzz_1e21_V_per_m2": 6.58, "asymmetry": 0.0, "isotope": "87Sr", "quadrupole_coupling_size_MHz": 48.6, "highest_NQR_line_MHz": 8.09}, "Y": {"Vzz_1e21_V_per_m2": -2.87, "asymmetry": 0.0}, "Cu1": {"Vzz_1e21_V_per_m2": -11.8, "asymmetry": 0.0, "Vzz_axis": "along c (towards a neighbouring O)", "isotope": "63Cu", "quadrupole_coupling_size_MHz": 62.6, "highest_NQR_line_MHz": 31.3}, "Cu2": {"Vzz_1e21_V_per_m2": -9.59, "asymmetry": 0.0, "Vzz_axis": "along c", "isotope": "63Cu", "quadrupole_coupling_size_MHz": 51.0, "highest_NQR_line_MHz": 25.5}, "O1": {"Vzz_1e21_V_per_m2": 6.13, "asymmetry": 0.0, "isotope": "17O", "quadrupole_coupling_size_MHz": 3.8, "highest_NQR_line_MHz": 1.14}, "O2": {"Vzz_1e21_V_per_m2": 8.81, "asymmetry": 0.29, "isotope": "17O", "quadrupole_coupling_size_MHz": 5.45, "highest_NQR_line_MHz": 1.61}}}, "ground_state": {"method": "r²SCAN+U", "program": "dft", "energy_above_hull_meV_per_atom": 33, "magnetic_order": "antiferromagnetic"}, "notes_on_the_results": {"notes": ["By Löwdin's projections, Cu1's d orbitals hold 9.63 electrons, and dxy + dx²−y² − (dxz + dyz)/2 − dz² is +0.31, with z along the axis of Vzz; Cu2's d orbitals hold 9.31 electrons, and dxy + dx²−y² − (dxz + dyz)/2 − dz² is −0.55, with z along the axis of Vzz. These counts move charge from anions to cations, so they compare only between sites with like neighbours, and to about 0.03 electron. A positive imbalance makes Vzz more positive, but uneven p orbitals, which aren't counted, often outweigh it.", "The remaining notes are on the crystal's structure and ground state.", "The electrons with a U may settle in several states, and this is the lowest that a search found in this cell."]}, "run_times": {"this_property": ["r²SCAN+U single point with electric field gradients (24 atoms, 128 k-points, spin-polarised): 20 s on 16 vCPUs (AMD EPYC).", "r²SCAN+U single point (24 atoms, 128 k-points, spin-polarised): 25 s on 16 vCPUs (AMD EPYC).", "Together these used 12 vCPU-minutes."]}}